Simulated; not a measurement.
{"film": "amorphous Ga₂O₃", "defect": "one H in an oxygen vacancy", "method": "Plane-wave PAW DFT in VASP 6.6.1, with the potentials In_d, Ga_d_GW, Zn, O and H, at 450 eV, in a periodic amorphous cell of about 72 metal atoms, made self-consistent at the one k-point (¼, ¼, ¼). Each run begins with a rough one in PBEsol, which in a charged cell gives a BRMIX warning, as it starts from neutral atoms. Every run is a single point at a structure that r²SCAN relaxed in our DFT code, in a cell that a learned potential had quenched. A defect's structure is a minimum from a search about one site. It needn't be the lowest there, nor its charge the stable one. The cell has one defect for about 100 O, and a uniform background cancels any charge. Its O are matched to the perfect film's by the least movement, which also names any vacant site, and a distance from the defect is from the nearest of that site and its H. r²SCAN and LAK are meta-GGAs, and HSE06 is a screened hybrid. A quadrupole coupling, as NMR sees it, is C_Q = eQV_zz/h, where V_zz is the largest principal value in size of the electric field gradient at the nucleus, with the atoms at rest and no spin. η is that tensor's asymmetry, from 0 to 1, and near 1 the sign of C_Q means little. Q is 2.85783 for ²H, −25.58 for ¹⁷O, 772 for ¹¹⁵In, 107 for ⁷¹Ga and 122 for ⁶⁷Zn, in mb (Pyykkö, Mol. Phys. 116, 1328, 2018), the last good to 8%. The cores are frozen, so their polarisation is left out. The atoms described are any H, any hydroxyl's O, the nearest metal to any H on metal and, where electrons are trapped, the nearby metal or pair of metals whose spheres gain most s electrons in r²SCAN. Beside an H, those must also match the metals that hold the electrons in our DFT code. If that leaves no O or no metal, the most changed one is added, which is that within 4 Å whose 1s level the defect moves most, up or down. In, Ga and Zn count as bonded to O within 2.65, 2.35 and 2.5 Å, and to H within 2.45, 2.2 and 2.25, and H to O within 1.3.", "film's_making": "The film is modelled by 8 cubic, periodic and stoichiometric cells of 180 atoms, with no surface and no hydrogen of their own. A learned potential cooled each from a melt, at 10 K/ps from 1,900 to 700 K, at no pressure. r²SCAN relaxed the cells to zero pressure, though a cube keeps a shear stress of about 1 GPa, and aged them: it put a vacancy (neutral, and +2) or a proton at each O, or a hydride beside each metal atom, relaxed, undid that and relaxed again, and kept any form that was over 0.04 eV lower with no O–O or metal–metal bond. A wider search can still find lower ones. A sputtered or ALD film isn't made so, and its structure may differ.", "known_errors": "Against PySCF's r²SCAN with all electrons in 11 small molecules, the gradients at In, Ga and Zn were on average 10 to 12% too small with the usual potentials, and 2 to 4% with semicore ones, which free the next s and p shells. With either they were about 4% too small at O, and 3% too large at H. In four cells of amorphous InGaZnO₄, semicore potentials raised In's by 10%, Ga's by 9% and Zn's by 4%. No value here is corrected for that. In five defects' cells with the usual potentials, a cutoff of 600 eV or four k-points moved an element's in r²SCAN by under 1% on average. No larger cell was tried, and no second code has repeated a film.", "lab_check": "Against seven measured couplings of Zn, Ga and O in crystalline oxides and hydroxides, r²SCAN's median miss was 20%, which misses our bar of 15%, LAK's 20% and HSE06's 18%. r²SCAN's were 20 to 26% too small at three Ga, 43% at the one Zn, and up to 17% too large at three O. With semicore potentials, which we tried afterwards, its median miss was 18%. We found none at In or H, or in a film.", "series": "Quadrupole couplings: single H atoms in oxygen vacancies in amorphous Ga₂O₃", "cell": {"name": "cell 1, site 80", "atoms_with_no_defect": "Ga72 O108", "side_Å": 12.95, "film's_density_g/cm³": 5.26}, "charge": "−1", "hydrogen_is": "H on metal", "metals_about_the_vacant_site_in_the_perfect_film": "Ga3", "atoms_within_4_Å_of_the_defect_or_described_below,_by_their_numbers_in_this_cell,_xyz_in_Å": "the vacant site: -0.89 0.67 -0.94; H 179: 0.00 0.00 0.00; Ga 57: -2.14 0.99 -1.16; Ga 45: -0.56 -1.38 0.54; Ga 18: -0.04 1.25 -2.41; Ga 5: 1.54 0.77 0.87; O 163: 2.16 -0.26 -0.63; O 119: -0.83 -0.54 2.20; O 101: -2.77 0.68 0.59; O 103: 0.18 1.87 1.71; O 117: -2.88 -0.10 -2.51; O 146: 0.54 -2.62 -0.29; O 110: -2.24 -1.80 -0.12; Ga 13: -1.65 1.38 1.94; O 167: -0.15 -0.17 -3.65; O 135: 2.13 -0.53 2.05; O 162: -3.07 2.65 -1.57; Ga 65: 2.33 -2.05 -0.42; O 151: -0.79 2.75 -3.39; Ga 70: -1.73 -1.02 -3.58; O 81: 1.76 1.44 -2.74; O 169: 2.85 1.98 0.21; O 152: -2.13 3.28 1.22; Ga 71: 3.18 1.12 -1.52; Ga 12: -3.66 -0.98 1.02; Ga 64: -2.63 2.94 -3.39", "about_this_form": ["Its H is bonded as at charge +1, and metals nearby trap the two further electrons. Except in Ga-rich films with no In, such forms nearly always lie over their site's form at +1 in HSE06, even with the Fermi level at the conduction edge."], "nuclei": [{"nucleus": "²H of atom 179", "is": "an H on metal", "neighbours_(and_how_many_O_each_metal_has)": "Ga at 1.59 Å (3 O), Ga at 1.93 Å (4 O); nearest O at 2.26 and 2.42 Å", "C_Q_MHz": {"r²SCAN": 0.071, "LAK": 0.074, "HSE06": 0.073}, "η": {"r²SCAN": 0.28, "LAK": 0.27, "HSE06": 0.3}}, {"nucleus": "¹⁷O of atom 163", "is": "the most changed O within 4 Å", "neighbours_(and_how_many_O_each_metal_has)": "Ga at 1.81 Å (4 O), Ga at 1.92 Å (4 O), Ga at 1.94 Å (5 O); H at 2.26 Å", "from_the_defect_Å": 2.26, "in_the_perfect_film": "Ga at 1.87 Å (4 O), Ga at 1.87 Å (4 O), Ga at 2.06 Å (5 O)", "moved_from_there_Å": 0.81, "in_the_perfect_film_in_r²SCAN": {"C_Q_MHz": -4.2, "η": 0.59}, "C_Q_MHz": {"r²SCAN": -5.01, "LAK": -4.77, "HSE06": -5.14}, "η": {"r²SCAN": 0.97, "LAK": 0.91, "HSE06": 1.0}}, {"nucleus": "⁷¹Ga of atom 45", "is": "the nearest metal to an H on metal", "neighbours": "O at 1.85, 1.86 and 1.88 Å; H at 1.59 Å; nearest metal Ga at 3.03 Å", "from_the_defect_Å": 1.59, "in_the_perfect_film": "O at 1.89, 1.89, 1.93, 1.93 and 2.06 Å; nearest metal Ga at 2.89 Å", "moved_from_there_Å": 0.7, "in_the_perfect_film_in_r²SCAN": {"C_Q_MHz": -6.7, "η": 0.79}, "C_Q_MHz": {"r²SCAN": 21.9, "LAK": 21.9, "HSE06": 22.6}, "η": {"r²SCAN": 0.36, "LAK": 0.37, "HSE06": 0.36}}, {"nucleus": "⁷¹Ga of atom 57", "is": "a metal with a share of the trapped electrons", "neighbours": "O at 1.88, 1.88 and 1.94 Å; nearest metal Ga at 2.46 Å", "from_the_defect_Å": 1.31, "in_the_perfect_film": "O at 1.86, 1.86, 1.95, 1.95 and 1.99 Å; nearest metal Ga at 2.93 Å", "moved_from_there_Å": 0.74, "s_electrons_gained_in_r²SCAN": 0.13, "in_the_perfect_film_in_r²SCAN": {"C_Q_MHz": 21.4, "η": 0.94}, "C_Q_MHz": {"r²SCAN": -17.0, "LAK": -18.4, "HSE06": -17.9}, "η": {"r²SCAN": 0.88, "LAK": 0.85, "HSE06": 0.87}}, {"nucleus": "⁷¹Ga of atom 18", "is": "a metal with a share of the trapped electrons", "neighbours": "O at 1.84, 1.89 and 1.94 Å; nearest metal Ga at 2.46 Å", "from_the_defect_Å": 1.8, "in_the_perfect_film": "O at 1.81, 1.83, 1.85 and 1.87 Å; nearest metal Ga at 3.08 Å", "moved_from_there_Å": 0.12, "s_electrons_gained_in_r²SCAN": 0.11, "in_the_perfect_film_in_r²SCAN": {"C_Q_MHz": -17.0, "η": 0.36}, "C_Q_MHz": {"r²SCAN": -31.5, "LAK": -32.8, "HSE06": -33.0}, "η": {"r²SCAN": 0.19, "LAK": 0.17, "HSE06": 0.18}}], "other_atoms_within_4_Å": {"columns": "the atom (and its neighbours), its distance from the defect in Å, C_Q in MHz in the perfect film in r²SCAN, the same here in r²SCAN, LAK and HSE06, and η here in r²SCAN", "rows": ["Ga 5 (4 O and 1 H, was 4 O) 1.93 16.6 18.4 18.6 19.3 0.21", "O 119 (Ga3) 2.42 5.11 3.82 3.70 3.89 0.61", "O 101 (Ga3) 2.42 4.82 5.75 5.48 5.86 0.33", "O 103 (Ga3) 2.54 6.26 6.56 6.21 6.71 0.58", "O 117 (Ga3) 2.65 4.50 4.99 4.68 5.13 0.14", "O 146 (Ga3) 2.69 5.39 5.95 5.49 6.19 0.45", "O 110 (Ga3) 2.88 4.28 5.48 5.23 5.62 0.33", "Ga 13 (5 O) 2.90 -11.0 16.5 16.9 17.2 0.82", "O 167 (Ga3) 2.94 5.38 5.08 4.64 5.32 0.45", "O 135 (Ga3) 3.00 5.26 4.44 4.09 4.66 0.66", "O 162 (Ga3) 3.01 5.82 5.65 5.35 5.81 0.67", "Ga 65 (4 O) 3.13 19.8 -15.4 -15.5 -16.1 0.24", "O 151 (Ga3) 3.22 6.38 5.50 5.12 5.67 0.70", "Ga 70 (4 O) 3.25 -6.1 -6.8 -6.8 -7.0 0.71", "O 81 (Ga3) 3.30 5.44 5.21 4.93 5.36 0.71", "O 169 (Ga3) 3.48 6.40 6.06 5.65 6.24 0.26", "O 152 (Ga3) 3.61 6.30 6.10 5.61 6.33 0.06", "Ga 71 (5 O, was 4 O) 3.70 10.6 -11.5 -11.5 -11.8 0.97", "Ga 12 (5 O) 3.77 -9.0 -14.9 -15.0 -15.4 0.78", "Ga 64 (4 O) 3.77 -12.2 12.0 11.9 12.5 0.86"]}, "run_times": ["r²SCAN ground state, with core levels and field gradients, in VASP, 2 runs (180 atoms): 492 to 605 s each on 16 vCPUs (AMD EPYC).", "LAK ground state, with core levels and field gradients, in VASP (180 atoms): 958 s on 16 vCPUs (AMD EPYC).", "HSE06 ground state, with core levels and field gradients, in VASP (180 atoms): 4,104 s on 16 vCPUs (AMD EPYC)."]}